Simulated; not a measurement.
{"title": "H• breaking the Si–O back bond of (*CH₂)(*O)₂SiF, from the O side, on α-cristobalite SiO₂(101) with 4.9 single silanols per nm²", "sort": "a radical's attack on a back bond", "process": "chemical etching, by neutral molecules or atoms in a vacuum, with no ions, light or solvent", "equation": "(*CH₂)(*O)₂SiF + H(g) → (*CH₂)(*O)SiF• + *OH", "notation": "A star marks an atom that is bound to the rest of the solid, a dot a dangling bond, and (g) one molecule or atom in the gas.", "surface": "α-cristobalite SiO₂(101) with 4.9 single silanols per nm². CH₂ took the place of one of the O atoms that bind the reacting atom to the solid. On the reacting Si atom, F took the place of OH.", "molecules": ["H, hydrogen atom"], "series": [{"series": "A radical breaks one of a surface atom's bonds (the etchant: H; the surface: α-cristobalite SiO₂(101) with 4.9 single silanols per nm²; the site: 1; the atom's end groups: F; the atom's bonds to the solid: 3; the atom that the radical attacks: its neighbour; the atom's replaced neighbours: 1 CH₂; the kind of bond: one to the solid)", "what_changes": "the bond", "here": "to *O (a back bond)"}, {"series": "A radical breaks one of a surface atom's bonds (the etchant: H; the surface: α-cristobalite SiO₂(101) with 4.9 single silanols per nm²; the site: 1; the bond: to *O (a back bond); the atom's end groups: F; the atom's bonds to the solid: 3; the atom's replaced neighbours: 1 CH₂)", "what_changes": "the atom that the radical attacks", "here": "its neighbour"}, {"series": "A radical breaks one of a surface atom's bonds (the etchant: H; the surface: α-cristobalite SiO₂(101) with 4.9 single silanols per nm²; the site: 1; the atom's end groups: F; the atom's bonds to the solid: 3; the atom that the radical attacks: its neighbour; the kind of bond: one to the solid)", "what_changes": "the atom's replaced neighbours, and where an atom has unlike bonds the one that breaks", "here": "1 CH₂, bond to *O (a back bond)"}], "method": {"slab": "The slab was cut from the bulk crystal, with two sheets of tetrahedra. Its lowest layers are held at the bulk's places, and their cut bonds are capped with H. Its top was annealed with the learned potential PET-MAD-S 1.6, and r²SCAN+rVV10 then chose among several forms. For this record DFT relaxed all but the 40 held atoms of the slab's 113 (Si₃₂CH₁₇O₆₂F), in a periodic cell of 12.86 by 12.86 Å at 99° (1.63 nm²) that is 22.5 Å high. The cell's sides and the held atoms' places were set beforehand, with our DFT code, another plane-wave PAW code.", "dft": "Plane-wave PAW DFT in VASP 6.6.1, with a cutoff of 500 eV, the Γ point alone, Gaussian smearing of 0.01 eV and a dipole correction. Each gas is one molecule in a box, at the same cutoff. The PAW datasets are VASP's C_GW_new, F_GW_new, H_GW, O_GW_new and Si, whose projectors are applied in real space on slabs. Structures were converged on r²SCAN+rVV10's own forces, to 0.03 eV/Å unless a doubt says otherwise, by our optimiser, in which a learned potential only chooses the next point. Each energy is then a single point from a fresh start, with its total moment held at a whole number. Where a closed shell on a slab had orbitals that polarise easily, or a narrow gap, a start with opposed moments was tried too, and a triplet if that won, if the gap was narrow or, in r²SCAN+rVV10, if one atom had filled and empty levels close together. A molecule with a small gap was tried at other total moments. Other methods began from r²SCAN+rVV10's moments, and on a slab kept an open shell's total. The lowest state is given, and that search can miss a lower one. The values in HSE06-D3(BJ), rev-vdW-DF2 and RPBE are such single points on r²SCAN+rVV10's structures, and not those methods' own minima or saddles. RPBE has no dispersion term, so can put a state that dispersion binds, as it does a large adsorbed molecule, far too high. Short launches in RPBE start each run, seed its spins, and print the charges of r²SCAN+rVV10's orbitals, which they then hold still. Their energies and forces, of which VASP can warn, aren't used. HSE06's exact exchange is on VASP's coarser grid (PRECFOCK = Fast), which by an estimate puts about 1% of such cases off by 0.02 to 0.05 eV, or over 10% of a small value.", "search": "Paths were searched with the potential PET-MAD (PET-MAD-S 1.6, learned from r²SCAN without spin), with D3(BJ) added. From 2 choices of reacting atoms it relaxed 128 poses with the bonds half made, tried to climb from 16 of them to saddles, and drove the bonds from 42 other starts, and found 0 paths. A path, or another reaction altogether, may exist. Beside those counts, a second search from 30 new starts, with another learned potential, offered DFT no further path. Paths that begin after some other reaction were refused. Products with no other broken bond were also sought from every side of the bond. In a further try DFT led the etchant to the bond along 5 open lines, which PET-MAD had helped to choose. On a line, one of the etchant's atoms was held near points 0.2 Å apart while the rest relaxed roughly, and was then let go. Saddles were sought freely from the humps of any line that ended as asked. Of 5 starts, none gave the step's new bonds with no other change, and none took the etchant to another atom or bond.", "zero_point_terms": "They are harmonic, from the vibrations of 9 atoms at and around the reacting bonds, with all the others held. DFT's are from central differences of 0.03 Å, which soften the turning of an X–H, so that a free H₂'s or HF's reads up to about 200i cm⁻¹. "}, "known_errors": ["For five abstractions of H from silanes and germane by H or Br atoms in the gas, whose measured activation energies are 0.03 to 0.22 eV, r²SCAN+rVV10 and HSE06-D3(BJ) gave no barrier, and CCSD(T) on r²SCAN+rVV10's paths was 67% too low, so all missed our mark. The highest step of one atom's removal didn't predict the measured activation energies of eight whole etches of Si and SiO₂, and missed our mark. Three of those, all by halogens or their atoms, had a stage for which no path to a stable product was found, and the other five were off by 0.8 eV on average (about 80%). These checks, and any counts of repeated searches, are from calculations in our DFT code, another code. The quickest 26 of 28 steps that were searched afresh in both codes had the same sort of outcome, though in one a search found only a part of the path. Their r²SCAN+rVV10 barriers and other energies differed by a mean 0.018 eV (under 2%), and by at most 0.05 eV but for two reaction energies (0.13 and 0.28 eV), whose searches probably found different products. The other 2 weren't compared.", "In a random 44 steps with a whole barrier, a harder search from another seed moved that by a mean 0.04 eV (3%), and lowered no highest saddle by over 0.05 eV, but in two it found only a barrier 0.3 or 0.5 eV (5 or 48%) higher. Of eight with a partial or stray path, it lowered one by 1.05 eV (75% of those barriers' mean). Of 11 with no barrier, it gave a saddle in one. ", "Energies are electronic ones, extrapolated to no smearing, with no zero-point, thermal or entropy terms and no spin–orbit coupling. They hold for this slab and coverage, and the slab's size wasn't varied for this case.", "So the lack of a path doesn't show that this step is hard."], "doubts": ["Semilocal DFT spreads an unpaired electron too widely, which usually lowers a radical's barriers, and can remove them."], "reacting_bonds": {"mechanism_searched": "The radical binds to O, and the bond parts. An attack on the bond's other atom is another step.", "where_the_product's_search_began": "directly", "bonds_to_form": ["O78–H114"], "bonds_to_break": ["Si81–O78"]}, "outcome": "No path for this step was found, so the barrier is unknown. The search ended thus: “The search with the potential found no path.” The product is the lowest that a separate search with the potential found, relaxed by DFT.", "values": [{"quantity": "barrier", "definition": "No path was found.", "eV": null}, {"quantity": "reaction energy", "definition": "The energy of the surface after the step less that of the reactants apart. It's negative where the step releases energy.", "eV": {"r²SCAN+rVV10": 1.14, "HSE06-D3(BJ)": 1.19, "rev-vdW-DF2": 0.96, "RPBE": 1.11}, "agreement": "The slab's 3 methods with dispersion agree on the sign, and span 0.23 eV, or 20% of r²SCAN+rVV10's value. RPBE, without dispersion, has the same sign as r²SCAN+rVV10.", "zero_point_term_to_add_eV": {"r²SCAN+rVV10": 0.24}}], "states": {"about": "All of these are r²SCAN+rVV10's, unless a key names another method. An atom's number is its place in the cell, and a bonded neighbour is any atom within about 1.3 times the sum of the covalent radii, which at a saddle can be a mere contact. Energies count from the surface before the step, with any arriving gas far away. Stiff vibrations are the harmonic ones above 1300 cm⁻¹, of the atoms around the reacting bonds alone. An atom's moment is that within its Voronoi cell. A slab's gap and edges are those of the whole thin slab at its k-points, surface states and underside included, so they aren't the material's own. The dipole is the whole cell's, and is positive where its positive end is on top. Bader's charges are from VASP's smooth valence density, in basins that critic2 found, and in tests lay up to 0.23 e from those of our DFT code (about 6% of Si's, and 10% of H's). ", "in_order": [{"state": "the surface before the step", "is": "a minimum", "lengths_Å": {"Si81–O78": 1.62}, "stiff_vibrations_per_cm": [1377, 3017, 3072], "bonded_neighbours_Å": {"O78": "Si54 1.62, Si81 1.62", "Si81": "F113 1.60, O78 1.62, O57 1.62, C85 1.83"}, "bader_charges_e": {"O78": -1.63, "Si81": 3.14}, "gap_eV": {"r²SCAN+rVV10": 6.7, "HSE06-D3(BJ)": 7.74}, "band_edges_from_the_vacuum_eV": {"r²SCAN+rVV10": {"highest_filled": -8.18, "lowest_empty": -1.49}, "HSE06-D3(BJ)": {"highest_filled": -9.1, "lowest_empty": -1.35}}, "dipole_e_Å": -0.01, "angles_deg": {"Si81–O78–Si54": 138}}, {"state": "the arriving gas", "is": "an atom of H", "bonded_neighbours_Å": {"H114": "none"}, "bader_charges_e": {"H114": 0.0}, "moments_muB": {"molecule": 1.0, "H114": 1.0}}, {"state": "the surface after the step", "is": "a minimum", "energy_eV": 1.14, "lengths_Å": {"O78–H114": 0.97, "Si81–O78": 2.81}, "stiff_vibrations_per_cm": [1407, 3005, 3069, 3747], "bonded_neighbours_Å": {"O78": "H114 0.97, Si54 1.63", "Si81": "F113 1.63, O57 1.65, C85 1.87", "H114": "O78 0.97"}, "bader_charges_e": {"O78": -1.49, "Si81": 2.33, "H114": 0.68}, "moments_muB": {"cell": 1.0, "Si81": 0.65}, "gap_eV": {"r²SCAN+rVV10": 2.59, "HSE06-D3(BJ)": 3.18}, "band_edges_from_the_vacuum_eV": {"r²SCAN+rVV10": {"highest_filled": -5.24, "lowest_empty": -2.65}, "HSE06-D3(BJ)": {"highest_filled": -5.71, "lowest_empty": -2.53}}, "dipole_e_Å": -0.11}]}, "structures": {"about": "Positions in Å of the reacting groups and the atoms that hold them, with the vacuum along +z. The minima and saddles are r²SCAN+rVV10's. The slab is periodic in its plane, so two bonded atoms may be printed a cell apart.", "the surface before the step": "Si54 4.54 0.40 11.25; O57 7.27 -1.56 11.63; O78 5.69 0.41 12.39; Si81 7.00 -0.46 12.79; C85 8.40 0.64 13.19; F113 6.56 -1.26 14.10", "the surface after the step": "Si54 4.60 0.47 11.24; O57 7.43 -1.66 11.91; O78 5.73 0.72 12.38; Si81 7.73 -0.97 13.38; C85 8.46 0.75 13.30; F113 6.34 -1.06 14.23; H114 6.21 1.55 12.30"}, "run_times": ["relaxations with the learned potential PET-MAD and D3(BJ) (113 atoms): 54 s on 8 vCPUs (Intel Xeon).", "r²SCAN+rVV10 relaxation in VASP, with the learned potential PET-MAD choosing the steps (113 atoms): 462 s on 16 vCPUs (AMD EPYC).", "r²SCAN+rVV10 single point in VASP, after a rough start in RPBE, 5 runs (113 to 114 atoms): 258 to 567 s each on 32 vCPUs (AMD EPYC, Intel Xeon).", "search for the step's paths with the learned potential PET-MAD and D3(BJ) (114 atoms): 11,719 s on 16 vCPUs (AMD EPYC).", "starts for a second search with the learned potential PET-MAD and D3(BJ) (114 atoms): 420 s on 8 vCPUs (AMD EPYC).", "searches for saddles and their ends with a learned potential, and not DFT (114 atoms): 58 s on one shared H100.", "search for the lowest product with the learned potential PET-MAD and D3(BJ) (114 atoms): 841 s on 16 vCPUs (AMD EPYC).", "r²SCAN+rVV10 relaxation in VASP, with the learned potential PET-MAD choosing the steps, 4 runs (113 to 114 atoms): 343 to 3,524 s each on 32 vCPUs (AMD EPYC).", "r²SCAN+rVV10 relaxation of a molecule in VASP, with the learned potential PET-MAD choosing the steps (1 atoms): 103 s on 8 vCPUs (AMD EPYC).", "r²SCAN+rVV10 single point of a molecule in VASP, after a rough start in RPBE (1 atoms): 146 s on 8 vCPUs (AMD EPYC).", "rev-vdW-DF2 single point of a molecule in VASP, after a rough start in RPBE (1 atoms): 72 s on 8 vCPUs (AMD EPYC).", "RPBE single point of a molecule in VASP, after a rough start in RPBE (1 atoms): 32 s on 8 vCPUs (Intel Xeon).", "HSE06-D3(BJ) single point of a molecule in VASP, after a rough start in RPBE (1 atoms): 55 s on 8 vCPUs (AMD EPYC).", "rev-vdW-DF2 single point in VASP, after a rough start in RPBE, 2 runs (113 to 114 atoms): 196 to 352 s each on 16 vCPUs (AMD EPYC, Intel Xeon).", "RPBE single point in VASP, after a rough start in RPBE, 2 runs (113 to 114 atoms): 189 to 351 s each on 16 vCPUs (AMD EPYC, Intel Xeon).", "HSE06-D3(BJ) single point in VASP, after a rough start in RPBE, 2 runs (113 to 114 atoms): 417 to 958 s each on 32 vCPUs (AMD EPYC, Intel Xeon).", "r²SCAN+rVV10 force constants by finite differences in VASP, 2 runs (113 to 114 atoms): 3,637 to 5,655 s each on 32 vCPUs (AMD EPYC).", "r²SCAN+rVV10 force constants by finite differences in VASP (1 atoms): 307 s on 8 vCPUs (AMD EPYC).", "search for open lines to the bond with the learned potential PET-MAD and D3(BJ) (114 atoms): 529 s on 16 vCPUs (AMD EPYC).", "r²SCAN+rVV10 search for a direct attack in VASP, with the learned potential PET-MAD choosing the steps, 5 runs (114 atoms): 3,417 to 7,842 s each on 32 vCPUs (AMD EPYC, Intel Xeon).", "search for an intact product with the learned potential PET-MAD and D3(BJ) (114 atoms): 709 s on 16 vCPUs (AMD EPYC)."]}